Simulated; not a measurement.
{"formula": "FeGe(OH)6", "space_group": "P-1", "property": "the elastic constants, and the bulk, shear and Young's moduli", "method": {"name": "small strains, starting from the crystal as relaxed in r²SCAN+rVV10", "program": "our DFT code", "run_in": "r²SCAN+rVV10", "as_run": ["Our DFT code strained the relaxed crystal, in r²SCAN+rVV10."], "by_quantity": ["elastic constant C₁₁, elastic constant C₁₂, elastic constant C₁₃, elastic constant C₃₃, elastic constant C₄₄, elastic constant C₆₆: r²SCAN+rVV10; in the model cell's axes, which needn't be the real crystal's"], "in_general": "The cell is strained slightly along each independent direction, its atoms are relaxed, and the elastic constants are read from the stresses, in the ground state's own method and magnetic order. The moduli are Hill's means for a dense polycrystal at 0 K. They say how a perfect crystal gives at first, and nothing of when it yields or breaks. Our DFT code, VASP or ABINIT gives the forces and stresses, and our own scripts fit the constants to them. Outside our DFT code they also relax the atoms, and they correct VASP's stress for its cutoff.", "caveats": ["The real crystal is in P4₂/n, with its H disordered. This is an ordered model of it."]}, "notes": ["Our DFT code strained the relaxed crystal, in r²SCAN+rVV10."], "values": {"bulk_modulus_in_GPa": 91, "shear_modulus_in_GPa": 53, "Young's_modulus_in_GPa": 133}, "structure": {"cell": {"a": 7.396, "b": 7.488, "c": 7.506, "alpha": 90.15, "beta": 90.35, "gamma": 90.14}, "sites": [["Fe", "1a", 0, 0, 0], ["Fe", "1e", 0.5, 0.5, 0], ["Fe", "1f", 0.5, 0, 0.5], ["Fe", "1g", 0, 0.5, 0.5], ["Ge", "1b", 0, 0, 0.5], ["Ge", "1c", 0, 0.5, 0], ["Ge", "1d", 0.5, 0, 0], ["Ge", "1h", 0.5, 0.5, 0.5], ["O", "2i", 0.0573, 0.4258, 0.7674], ["O", "2i", 0.0732, 0.0738, 0.7309], ["O", "2i", 0.0835, 0.7344, 0.938], ["O", "2i", 0.0866, 0.7665, 0.5528], ["O", "2i", 0.2332, 0.0647, 0.4183], ["O", "2i", 0.2361, 0.4355, 0.0765], ["O", "2i", 0.2644, 0.0818, 0.0593], ["O", "2i", 0.2667, 0.4213, 0.4295], ["O", "2i", 0.4127, 0.555, 0.7327], ["O", "2i", 0.418, 0.9417, 0.7651], ["O", "2i", 0.4296, 0.7686, 0.0722], ["O", "2i", 0.4372, 0.733, 0.4292], ["H", "2i", 0.065, 0.2933, 0.7591], ["H", "2i", 0.0943, 0.7386, 0.8077], ["H", "2i", 0.2, 0.0347, 0.7417], ["H", "2i", 0.2119, 0.7611, 0.5096], ["H", "2i", 0.2388, 0.0586, 0.2869], ["H", "2i", 0.2403, 0.4393, 0.2088], ["H", "2i", 0.2602, 0.2146, 0.057], ["H", "2i", 0.262, 0.2899, 0.4369], ["H", "2i", 0.288, 0.5106, 0.736], ["H", "2i", 0.3008, 0.7579, 0.0369], ["H", "2i", 0.4056, 0.8112, 0.7603], ["H", "2i", 0.4337, 0.7377, 0.2981]], "relaxed_in": "r²SCAN+rVV10", "starting_structure": "one from the Crystallography Open Database (Ross et al., American Mineralogist, 1988), to which we added H by geometry"}, "notes_on_the_results": {"notes": ["Elastic constants in GPa (atoms relaxed under strains of about 1%, x along a and y in the plane of a and b): C₁₁ = 174, C₁₂ = 42.7, C₁₃ = 46.5, C₂₂ = 202, C₂₃ = 35.7, C₃₃ = 191, C₄₄ = 39.5, C₅₅ = 47.8, C₆₆ = 42.9, C₁₄ = −0.1, C₁₅ = −2.1, C₁₆ = −5.7, C₂₄ = 9.9, C₂₅ = −0.5, C₂₆ = 3.4, C₃₄ = −8.4, C₃₅ = 1.9, C₃₆ = 3.5, C₄₅ = 0.4, C₄₆ = 0.3, C₅₆ = −0.2.", "A polycrystal, by Hill's mean: bulk modulus 90.6 GPa, shear modulus 53.1 GPa, Young's modulus 133 GPa, Poisson's ratio 0.25."]}, "run_times": {"this_calculation": ["Our DFT code, r²SCAN+rVV10 relaxation in a fixed cell for the elastic constants, 13 runs (56 atoms, 48 k-points, spin-polarised): from 71 s (1 step) to 6.9 min (5 steps) on 16 vCPUs, summing to 44 min."]}}